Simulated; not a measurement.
{"formula": "Sc2Co3Ge5", "space_group": "Cmc2_1", "property": "electric field gradients and quadrupole couplings", "method": {"name": "r²SCAN", "program": "dft", "known_error": "In our tests on 74 crystals, 83 quadrupole couplings of various elements lay typically 10% from the measured ones, and within 25% four times in five, though small ones can be far off."}, "notes": ["The gradients are for atoms at rest. Vzz is the tensor's principal value of largest size. A coupling is the size of eQVzz/h, for the isotope's tabulated quadrupole moment Q (Stone, IAEA, INDC(NDS)-0833, 2021). A site's number counts its element's sites in the structure's order.", "The remaining notes are on the crystal's structure and ground state.", "r²SCAN puts the magnetic metals Cr, Fe and Co too low in energy beside many of their compounds, so one that has been made can seem unstable, most of all where that element is among its competing phases."], "caution": "Some of these results are doubtful; see the notes after them.", "values": {"sites": {"Sc1": {"Vzz_1e21_V_per_m2": -1.23, "asymmetry": 0.25, "Vzz_axis": "at 44° to its shortest bond (to Co)", "isotope": "45Sc", "quadrupole_coupling_size_MHz": 6.56, "highest_NQR_line_MHz": 1.4}, "Sc2": {"Vzz_1e21_V_per_m2": 1.77, "asymmetry": 0.49, "Vzz_axis": "along c", "isotope": "45Sc", "quadrupole_coupling_size_MHz": 9.44, "highest_NQR_line_MHz": 1.97}, "Co1": {"Vzz_1e21_V_per_m2": 3.14, "asymmetry": 0.31, "isotope": "59Co", "quadrupole_coupling_size_MHz": 31.9, "highest_NQR_line_MHz": 6.76}, "Co2": {"Vzz_1e21_V_per_m2": -0.93, "asymmetry": 0.82, "isotope": "59Co", "quadrupole_coupling_size_MHz": 9.49, "highest_NQR_line_MHz": 1.89}, "Co3": {"Vzz_1e21_V_per_m2": 2.69, "asymmetry": 0.25, "isotope": "59Co", "quadrupole_coupling_size_MHz": 27.3, "highest_NQR_line_MHz": 5.82}, "Ge1": {"Vzz_1e21_V_per_m2": 16.0, "asymmetry": 0.08, "isotope": "73Ge", "quadrupole_coupling_size_MHz": 75.7, "highest_NQR_line_MHz": 12.6}, "Ge2": {"Vzz_1e21_V_per_m2": 4.56, "asymmetry": 0.06, "isotope": "73Ge", "quadrupole_coupling_size_MHz": 21.6, "highest_NQR_line_MHz": 3.6}, "Ge3": {"Vzz_1e21_V_per_m2": 8.97, "asymmetry": 0.26, "isotope": "73Ge", "quadrupole_coupling_size_MHz": 42.5, "highest_NQR_line_MHz": 7.04}, "Ge4": {"Vzz_1e21_V_per_m2": 7.95, "asymmetry": 0.9, "isotope": "73Ge", "quadrupole_coupling_size_MHz": 37.7, "highest_NQR_line_MHz": 5.84}, "Ge5": {"Vzz_1e21_V_per_m2": 4.12, "asymmetry": 0.37, "isotope": "73Ge", "quadrupole_coupling_size_MHz": 19.5, "highest_NQR_line_MHz": 3.22}}}, "structure": {"cell": {"a": 3.915, "b": 23.398, "c": 6.439}, "sites": [["Sc", "4a", 0, 0.0234, 0], ["Sc", "4a", 0, 0.3264, 0.0153], ["Co", "4a", 0, 0.1062, 0.265], ["Co", "4a", 0, 0.2797, 0.5021], ["Co", "4a", 0, 0.4476, 0.2192], ["Ge", "4a", 0, 0.0957, 0.6308], ["Ge", "4a", 0, 0.2053, 0.2181], ["Ge", "4a", 0, 0.212, 0.7902], ["Ge", "4a", 0, 0.3826, 0.5158], ["Ge", "4a", 0, 0.4536, 0.8354]], "relaxed_in": "r²SCAN", "starting_structure": "a calculated one from the Alexandria database"}, "ground_state": {"method": "r²SCAN", "program": "dft", "energy_above_hull_meV_per_atom": 22, "magnetic_order": "none"}, "notes_on_the_results": {"notes": ["At Co1, Co2, Co3, Ge1, Ge2, Ge3, Ge4 and Ge5, a coarser mesh of k-points may change the gradient by up to a quarter, or by 0.04 × 10²¹ V/m² where it is small.", "Where the asymmetry is near 1, Vzz's sign and axis say little.", "The remaining notes are on the crystal's structure and ground state.", "Another structure of this formula, one built by analogy with a form of Y₂Co₃Ge₅, in space group C2/c, lies 7 meV per atom below the crystal."]}, "run_times": {"this_property": ["r²SCAN single point with electric field gradients, 2 runs (20 atoms): 90 s (360 k-points) and 1.9 min (864 k-points) on 16 vCPUs (Intel Xeon)."]}}